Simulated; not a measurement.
{"formula": "ZrV2", "space_group": "Fd-3m", "property": "relaxed structure and ground state", "method": {"name": "revPBE", "program": "dft", "in_general": "The crystal is relaxed with density functional theory in a plane-wave PAW code, using revPBE, a GGA functional, with spin. DFT starts from a learned potential's guess (PET-MAD or PET-OMat) where that lies near the starting structure, and from the starting structure too where the guess goes far. A few collinear magnetic orders are tried wherever a moment survives, and the relaxation keeps the starting symmetry unless such an order lowers it. All this is at 0 K, for perfectly ordered crystals, without zero-point energy, spin–orbit coupling, a Hubbard U or long-range dispersion forces."}, "values": {"volume_Å3_per_atom": 16.85, "density_g_per_cm3": 6.34, "formation_energy_eV_per_atom": 0.046, "band_gap_eV": 0.0, "magnetic_order": "none"}, "structure": {"origin_choice": 2, "cell": {"a": 7.395}, "sites": [["Zr", "8a", 0.125, 0.125, 0.125], ["V", "16d", 0.5, 0.5, 0.5]], "relaxed_in": "revPBE", "starting_structure": "a measured one from the Crystallography Open Database", "before_relaxation": {"space_group": "Fd-3m", "origin_choice": 2, "cell": {"a": 7.439}, "sites": [["Zr", "8a", 0.125, 0.125, 0.125], ["V", "16d", 0.5, 0.5, 0.5]]}}, "measured": ["Measured at an unlisted temperature: a = 7.439 Å (Physica Status Solidi, Sectio A: Applied Research 31, 655, 1975; COD 1539828). The relaxed volume is 1.8% smaller."], "notes_on_the_results": {"notes": ["Relaxed ZrV₂: space group Fd-3m, 6 atoms in the primitive cell, 16.85 Å³ per atom, 6.34 g/cm³", "Neighbours: Zr has 12 V at 3.07 Å and 4 Zr at 3.20 Å. V has 6 V at 2.61 Å and 6 Zr at 3.07 Å [icosahedron].", "Formation energy: 0.046 eV per atom, from hcp Zr (space group P6_3/mmc) and bcc V (space group Im-3m).", "Magnetism: no moments. No lower state came from starting with parallel or opposed spins.", "Band gap (revPBE): none, so it is a metal. The density of states at the Fermi level, averaged over about 0.1 eV, is 2.13 per eV per atom."]}, "run_times": {"this_calculation": ["revPBE single point, 12 runs: from 4 s (6 atoms, 432 k-points, light settings) to 75 s (12 atoms, 216 k-points, spin-polarised, light settings) on 4 vCPUs, summing to 3.5 min.", "revPBE relaxation (6 atoms, 7×7×7 k-mesh, 4 steps): 7 s on 4 vCPUs (Intel Xeon).", "revPBE single point with band energies (6 atoms, 432 k-points, bands at 83 k-points): 11 s on 4 vCPUs (Intel Xeon).", "Together these used 15 vCPU-minutes."]}}